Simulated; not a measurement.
{"formula": "NbRhZn2", "space_group": "F-43m", "property": "optical response and colour of a metal", "method": {"name": "r²SCAN", "program": "dft", "known_error": "In our tests on 21 metals, its reflectance near 633 nm missed the measured one by 4 percentage points in the median, but by 19 to 28 in copper, TiN and AuAl₂, and in an earlier test by 38 in VN."}, "notes": ["The spectrum is that of independent particles, without local fields or spin–orbit coupling. The free electrons' damping isn't calculated, but taken as 0.1 eV. The transitions between bands are smeared by 0.1 eV, and their lifetimes, which would smooth peaks and dips, are left out.", "A reflectance is a flat surface's at normal incidence, and the colour is that of its mirror reflection in daylight. They and ε are means over polarisations. The film is free-standing and has that mean ε, and the sunlight is AM1.5G. The sphere is far smaller than the wavelength, and a value for a range is a mean over photon energy."], "caution": "Some of these results are doubtful; see the notes after them.", "structure": {"cell": {"a": 6.167}, "sites": [["Nb", "4a", 0, 0, 0], ["Rh", "4c", 0.25, 0.25, 0.25], ["Zn", "4b", 0.5, 0.5, 0.5], ["Zn", "4d", 0.75, 0.75, 0.75]], "relaxed_in": "r²SCAN", "starting_structure": "a calculated one from the Open Quantum Materials Database"}, "values": {"unscreened_plasma_energy_of_free_electrons_eV": null, "lowest_plasmon_eV": null, "interband_onset_eV": 0.58, "reflectance_percent": {"450 nm": 56, "550 nm": 61, "633 nm": 71, "650 nm": 70}, "permittivity_at_633_nm": {"ε1": -5.6, "ε2": 62}, "interband_ε2": {"0.5 eV": 0.16, "0.75 eV": 8.4, "1 eV": 20, "1.25 eV": 20, "1.5 eV": 26, "2 eV": 53, "3 eV": 19, "5 eV": 12}, "plasmonic_quality_−ε1/ε2_at_633_nm": 0.09, "colour_CIELAB": {"L*": 84, "a*": 2, "b*": 6, "C*": 7}, "sunlight_absorbed_by_an_opaque_piece_percent": 40, "daylight_through_a_10_nm_film_percent": 12, "absorption_of_a_small_sphere_in_water_um2_per_um3": {"400 to 700 nm": 10, "700 to 1350 nm": 1.3}, "mean_interband_ε2_from_800_to_2500_nm": 16}, "ground_state": {"method": "r²SCAN", "program": "dft", "energy_above_hull_meV_per_atom": 85, "magnetic_order": "none"}, "notes_on_the_results": {"notes": ["In this method it is a semimetal, whose few free carriers depend on how the Fermi level is smeared. Their plasma energy comes out about 0.7 eV, which is too rough to count as a value, and the plasmon gets none either.", "Up to 8 eV, the mean ε₂ of the transitions between bands has local peaks of 71 at 1.8 eV, 19 at 4.0 eV and 8.2 at 6.6 eV. It first reaches 1 at 0.58 eV.", "Between 0.5 and 5 eV, a small sphere of it in water absorbs with its most prominent peak at 3.37 eV, where its cross-section for each volume is 27 μm² per μm³ and ε is 0.03 + 12i. By 5 eV that cross-section has risen further, to 46. The sphere's plasmon needs ε₁ near −3.5 and a small ε₂.", "The remaining notes are on the crystal's structure and ground state.", "The ground state's bands, in r²SCAN, touch or overlap only slightly, and that functional can close a real gap."]}, "run_times": {"this_property": ["r²SCAN single point with independent-particle optics (4 atoms, 1,024 k-points, 57 bands, k·p interpolation between the k-points): 34 s on 4 vCPUs (Intel Xeon)."]}}